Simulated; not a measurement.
{"formula": "Li4InF7", "space_group": "F-43m", "property": "electric field gradients and quadrupole couplings", "method": {"name": "r²SCAN", "program": "dft", "known_error": "In our tests on 74 crystals, 83 quadrupole couplings of various elements lay typically 10% from the measured ones, and within 25% four times in five, though small ones can be far off."}, "notes": ["The gradients are for atoms at rest. Vzz is the tensor's principal value of largest size. A coupling is the size of eQVzz/h, for the isotope's tabulated quadrupole moment Q (Stone, IAEA, INDC(NDS)-0833, 2021). A site's number counts its element's sites in the structure's order.", "Spin–orbit coupling is left out, which can move the gradients at and beside In. In our tests it moved some heavy elements' by next to nothing, and Bi's in Bi₂Se₃ by over half.", "The remaining notes are on the crystal's structure and ground state.", "The gap of a halide in r²SCAN is typically 25 to 35% too narrow, by our tests."], "structure": {"cell": {"a": 8.476}, "sites": [["Li", "16e", 0.3741, 0.3741, 0.3741], ["In", "4a", 0, 0, 0], ["F", "4c", 0.25, 0.25, 0.25], ["F", "24f", 0.2465, 0, 0]], "relaxed_in": "r²SCAN", "starting_structure": "a calculated one, made by putting other elements into a structure from the Materials Project or the Crystallography Open Database and relaxing it with the learned potential PET-OMat"}, "values": {"sites": {"Li": {"Vzz_1e21_V_per_m2": 0.032, "asymmetry": 0.0, "Vzz_axis": "along ⟨111⟩ (towards a neighbouring F)", "isotope": "7Li", "quadrupole_coupling_size_MHz": 0.031, "highest_NQR_line_MHz": 0.016}, "In": {"Vzz_1e21_V_per_m2": 0.0}, "F1": {"Vzz_1e21_V_per_m2": 0.0}, "F2": {"Vzz_1e21_V_per_m2": 7.81, "asymmetry": 0.42}}}, "ground_state": {"method": "r²SCAN", "program": "dft", "energy_above_hull_meV_per_atom": 18, "magnetic_order": "none"}, "notes_on_the_results": {"notes": ["Among the atoms of Li, Vzz lies along 4 different directions."]}, "run_times": {"this_property": ["r²SCAN single point with electric field gradients (12 atoms, 7×7×7 k-mesh): 6 s on 4 vCPUs (Intel Xeon)."]}}